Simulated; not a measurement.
{"formula": "SmCuP2", "space_group": "I4/mmm", "property": "Seebeck coefficient against doping and temperature", "of": {"carriers": "electrons"}, "method": {"name": "Boltzmann equation at a constant relaxation time, on r²SCAN's bands with spin–orbit coupling", "program": "VASP 6.6.1 and BoltzTraP2 26.3.1", "known_error": "In our tests on six undoped semimetals at 300 K, it had the wrong sign in four, and missed the measured coefficients by 9 to 177 μV/K. In later tests with our DFT code on ScAs and WSi₂, whose bands overlap by over 1 eV, it had the right signs, and missed their small coefficients by up to 7 μV/K. Our only test on a doped crystal whose bands overlap by over 0.1 eV in r²SCAN was Cu₃SbSe₄, which is really a semiconductor, and there it missed measured coefficients by up to 340 μV/K."}, "notes": ["The bands are VASP's, with its own PAW files, since our DFT code can't give spin–orbit coupling with the PAW files that we made to hold 4f in the core. So their gap without the coupling can differ from the ground state's.", "Each mass is that of one parabolic band with as many electrons and the same conductivity or Seebeck coefficient. Those are of the electrons alone, and count the undoped crystal's own among them. The Seebeck mass is null where no such band was found.", "While one sign of carrier conducts, the coefficient depends on how the relaxation time changes with energy, and not on its length. The second set of values has scattering in proportion to the density of states, which in doped crystals missed measurements by more, nearly always falling short, and sometimes had the wrong sign. Among undoped semimetals it had the measured sign in CoSi, NbP, NbAs, TaAs and ScAs, but on r²SCAN's bands not in Fe₂VAl.", "Doping only moves the Fermi level in the static crystal's bands, which is crude at 10²¹ per cm³. Phonon drag and polarons are left out, and whether the crystal can be so doped or so heated isn't calculated.", "The remaining notes are on the crystal's structure and ground state.", "A real form can lie above another if it is made at high pressure or temperature. DFT can also misrank two forms, as r²SCAN puts rutile above anatase, and hcp Co above bcc.", "Sm is calculated as trivalent, with its 4f electrons held in the core, so their moment and levels are left out. Its PAW file is pslibrary's, regenerated with an added f projector that was set by agreement with VASP."], "caution": "Some of these results are doubtful; see the notes after them.", "values": {"net_doping_per_cm3": [1e+18, 1e+19, 1e+20, 1e+21], "seebeck_coefficient_microvolt_per_K": {"300 K": [-1, -1, 0, 2], "600 K": [-5, -5, -4, 2], "900 K": [-9, -9, -8, 0]}, "seebeck_coefficient_with_scattering_by_density_of_states_microvolt_per_K": {"300 K": [-8, -8, -7, -3], "600 K": [-20, -20, -18, -9], "900 K": [-30, -30, -28, -17]}, "seebeck_coefficient_by_axis_microvolt_per_K": {"a": {"300 K": [-1, -1, 0, 2], "600 K": [-6, -5, -4, 2], "900 K": [-10, -10, -9, -1]}, "c": {"300 K": [10, 10, 10, 10], "600 K": [23, 23, 23, 21], "900 K": [36, 36, 35, 33]}}, "conductivity_over_relaxation_time_1e18_per_ohm_m_s": {"300 K": [520, 520, 520, 510], "600 K": [510, 510, 510, 500], "900 K": [490, 490, 490, 500]}, "conductivity_over_relaxation_time_by_axis_1e18_per_ohm_m_s": {"a": {"300 K": [760, 760, 760, 750], "600 K": [740, 740, 740, 740], "900 K": [720, 720, 720, 730]}, "c": {"300 K": [34, 34, 34, 30], "600 K": [35, 35, 34, 30], "900 K": [35, 35, 35, 30]}}, "undoped_seebeck_coefficient_microvolt_per_K": {"300 K": -1, "600 K": -5, "900 K": -9}, "undoped_seebeck_coefficient_with_scattering_by_density_of_states_microvolt_per_K": {"300 K": -8, "600 K": -20, "900 K": -30}, "undoped_seebeck_coefficient_by_axis_microvolt_per_K": {"a": {"300 K": -1, "600 K": -6, "900 K": -10}, "c": {"300 K": 10, "600 K": 23, "900 K": 36}}, "undoped_conductivity_over_relaxation_time_1e18_per_ohm_m_s": {"300 K": 520, "600 K": 510, "900 K": 490}, "undoped_conductivity_over_relaxation_time_by_axis_1e18_per_ohm_m_s": {"a": {"300 K": 760, "600 K": 740, "900 K": 720}, "c": {"300 K": 34, "600 K": 35, "900 K": 35}}, "undoped_carriers_of_each_sign_per_cm3": {"300 K": 2.3e+21, "600 K": 2.3e+21, "900 K": 2.3e+21}, "fermi_level_above_the_conduction_band_bottom_eV": {"300 K": [0.45, 0.45, 0.46, 0.55], "600 K": [0.45, 0.45, 0.46, 0.55], "900 K": [0.46, 0.46, 0.47, 0.56]}, "conductivity_mass_in_electron_masses": {"300 K": [0.14, 0.14, 0.15, 0.18], "600 K": [0.15, 0.15, 0.15, 0.18], "900 K": [0.16, 0.16, 0.16, 0.18]}, "seebeck_mass_in_electron_masses": {"300 K": [null, null, null, null], "600 K": [0.3, 0.3, 0.26, null], "900 K": [0.38, 0.38, 0.35, 0.16]}, "highest_power_factor_over_relaxation_time_1e10_W_per_m_K2_s": {"300 K": 0.023, "600 K": 1.2, "900 K": 3.8}, "doping_at_that_power_factor_per_cm3": {"300 K": 1e+17, "600 K": 1e+17, "900 K": 1e+17}, "seebeck_coefficient_at_that_power_factor_microvolt_per_K": {"300 K": -1, "600 K": -5, "900 K": -9}, "overlap_of_these_bands_eV": 1.08}, "structure": {"cell": {"a": 3.766, "c": 19.848}, "sites": [["Sm", "4e", 0, 0, 0.116], ["Cu", "4d", 0, 0.5, 0.25], ["P", "4c", 0, 0.5, 0], ["P", "4e", 0, 0, 0.3232]], "relaxed_in": "r²SCAN", "starting_structure": "a calculated one from the Materials Project"}, "ground_state": {"method": "r²SCAN", "program": "our DFT code", "energy_above_hull_meV_per_atom": 37, "magnetic_order_without_4f_moments": "none"}, "notes_on_the_results": {"notes": ["The undoped crystal's own electrons and holes change the coefficient by 10 μV/K or more up to 10²¹ per cm³ at 300 K, up to 10²¹ at 600 K and up to 10²¹ at 900 K, and the second set's often at heavier doping and lower temperature too. Those values, of which some even have their sign reversed, hang on the overlap, and on giving electrons and holes the same relaxation time. r²SCAN can close a real gap. In our DFT code and without spin–orbit coupling, HSE06 gives these bands no gap.", "The bands have an overlap of 1.08 eV, against an overlap of 1.03 eV without spin–orbit coupling. A narrow gap or an overlap can change much with the method, and these results with it. The 4f electrons of Sm are held in the core. That leaves out their moments, which would scatter the carriers, and their levels, which may lie in the gap and trap them.", "Within 0.3 eV of their bottom, the conduction bands have minima at a point near k = (0.41, 0.06, 0.99) (8 valleys), at a point near k = (0.21, 0.19, 1) (4 valleys, 0.03 eV higher) and at a point near k = (0.28, 0.14, 0.12) (16 valleys, 0.27 eV higher). Here k is in the reciprocal axes of the conventional cell. Valleys with a barrier of under 15 meV between them count as one.", "BoltzTraP2 interpolated the bands from 686 k-points that symmetry leaves distinct, and misses further points in and around the overlap by about 10 meV.", "If the real crystal has a gap, even HSE06 may leave it too narrow or closed, since the structure was relaxed without one, which can move the bonds that set it.", "The undoped values hang on the overlap, and the coefficient above all on the assumption that electrons and holes have the same relaxation time.", "The values without an axis are for grains of all orientations side by side. It can conduct under 5% as well along c as it does at best, so the coefficient there is of little use, and a few carriers of the other sign can set it.", "The highest power factor is sought among the dopings of 10¹⁷ to 10²¹ per cm³ that give the coefficient the carriers' own sign, and leave the Fermi level within 0.5 eV of the overlap. At 300, 600 and 900 K it is still rising at one of those limits. At 300, 600 and 900 K its coefficient is under 100 μV/K in size, so the carriers' own conduction of heat would leave a poor thermoelectric.", "The remaining notes are on the crystal's structure and ground state.", "The crystal lies 37 meV per atom above another structure of this formula, one built by analogy in space group Pnma."]}, "run_times": {"this_property": ["VASP, r²SCAN single point, 2 runs (8 atoms): 28 s (49 k-points, light settings) and 1.7 min (324 k-points) on 4 vCPUs (Intel Xeon).", "VASP, r²SCAN single point with band energies (8 atoms, 324 k-points, bands at 87 k-points): 86 s on 16 vCPUs (AMD EPYC).", "VASP, r²SCAN+SOC single point with band energies, 4 runs (8 atoms, 512 k-points): from 8.1 min (bands at 35 k-points) to 42 min (bands at 274 k-points) on 16 vCPUs, summing to 91 min.", "BoltzTraP2, band interpolation and Boltzmann transport (8 atoms, 9 bands, 686 irreducible k-points): 15 s on 4 vCPUs (AMD EPYC).", "BoltzTraP2, band interpolation and search for valleys (8 atoms, 9 bands, 686 irreducible k-points): 13 s on 4 vCPUs (AMD EPYC).", "Together these used 25 vCPU-hours."]}}